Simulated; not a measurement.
{"material": "amorphous SiO₂/largely crystalline HfO₂ with an oxide layer of 50% Ce and 50% Te", "family": "dipole layers between amorphous silica and largely crystalline hafnia", "design": {"dopant": "Ce", "codopant": "Te", "share": 50}, "added_cations_1e14_per_cm2": {"Ce": 3.63, "Te": 3.63}, "method": "Learned potentials made this structure. NEP89 quenched the two films, and PET-MAD relaxed them, and then, with every mass set to 25 u, melted the middle of the stack at 5000 K, held it at 3200 K for 4.5 ps, cooled it to 1400 K in 9 ps and then to 100 K, and relaxed it. r²SCAN at 500 eV (PAW, Γ point, dipole correction) then relaxed it for up to 12 steps, towards 0.12 eV/Å. Atoms tagged 0 stayed where the potentials put them, and those tagged 2 moved as one body. The undoped stacks' and crystalline oxides' values were calculated beforehand in the DFT code, with the same PAW files. A threshold shift is the vacuum step of a blank, which is the same stack with a layer of HfO₂, less this stack's.", "check_against_measurements": "This method missed its check: for six elements, differences between mean shifts were 0.32 V off, where 0.25 was allowed and predicting no change gives 0.44. That supports a large change's direction, and not its size. The other quantities are unchecked. No measured shift was compared for Ce. No measured shift was compared for Te.", "limits": "There is no silicon channel, gate metal or fixed charge, and the layer was put at the interface by hand. The potentials have no explicit long-range electrostatics. PET-MAD's energies favour large dipoles more than r²SCAN's do, so it probably exaggerates differences between layers. The slab's free faces can set its gap. The melt's height is fixed by an assumed volume for each oxide, which the added thickness mostly repeats.", "note": "This is one small glass. Its step scatters from glass to glass by 0.6 to 1.2 V, depending on the layer, so only the mean of many is a prediction. A state's shares are as the DFT code divides it among the atoms, and another division would give other shares.", "zero_of_the_shifts": "The blank only adds HfO₂ to HfO₂, which should shift nothing, yet its vacuum step lies 0.26 ± 0.05 V from that of the stack with no layer, for an unknown cause. So the zero of these shifts is unsure by about that much, and those from the blank were mostly more negative than the measured ones.", "threshold_shift_of_all_cells_V": {"mean": -0.607, "standard_error": 0.07, "cells": 121, "mean_from_the_stack_with_no_layer": -0.352}, "r2SCAN": {"vacuum_step_hafnia_less_silica_eV": -1.783, "slab_gap_eV": 1.755, "highest_filled_state_shares": {"O": 0.86, "Si": 0.01, "Hf": 0.01, "Ce": 0.07, "Te": 0.04}, "lowest_empty_state_shares": {"O": 0.05, "Si": 0.0, "Hf": 0.0, "Ce": 0.94, "Te": 0.0}, "threshold_shift_V": -0.113, "largest_force_left_eV_per_angstrom": 0.362, "dopants": {"Ce": {"effective_coordination_number": 6.18, "oxygen_bond_angstrom": 2.27, "share_of_its_oxygens_on_Si": 0.29, "share_of_its_oxygens_on_Hf": 0.48}, "Te": {"effective_coordination_number": 3.36, "oxygen_bond_angstrom": 1.923, "share_of_its_oxygens_on_Si": 0.23, "share_of_its_oxygens_on_Hf": 0.31}}, "Si_O_Si_bridges": 42, "oxygens_on_one_Si": 12, "O_O_bonds": 0}, "structure_from_the_learned_potentials": {"cell_angstrom": [10.5, 10.5, 30.0], "elements": "O O O O Si Si O Si Si Si Si O O Si O O O O Si O O O Si O O O Si Si O Si Si Si Si O O O O Si O O O Si O Si O O O O Si O O O O O O Si Si O Si O O O O O Si O O O O Si O O Hf O O O O O O O O O O O O O O Hf O Hf O Hf O O Hf O O O O O Hf Hf O Hf O O O O O Hf O Hf Hf Hf O Hf O Hf O Hf O O O O O O Hf Hf Hf O Hf O O O Hf Hf Hf O O O O Hf Hf O O O Ce Ce Te O O O O Te O O O O O O O Te O Ce O Ce O Te", "tags": "111001101011111101001001001001000101011101111011100000110100111010100101112111121122211222112212121121212222222112221212121211122212112121121112111111111111111111111111", "positions_angstrom": [[2.0, 2.762, 12.092], [1.417, 5.4, 11.29], [2.628, 8.358, 14.366], [1.158, 9.436, 7.375], [10.282, 9.322, 8.182], [6.079, 6.83, 12.568], [0.594, 0.608, 12.294], [3.871, 9.848, 6.69], [2.059, 3.225, 13.666], [7.702, 5.45, 6.641], [3.564, 0.35, 9.55], [7.336, 6.686, 13.551], [1.462, 7.507, 9.893], [10.305, 5.337, 11.067], [4.694, 10.116, 13.502], [4.837, 6.31, 13.497], [6.388, 6.367, 6.442], [2.129, 0.936, 10.102], [8.786, 3.986, 9.034], [4.925, 8.612, 6.52], [10.104, 4.736, 9.562], [4.45, 1.598, 9.011], [5.206, 7.167, 7.203], [9.702, 6.844, 11.043], [5.641, 7.363, 8.768], [8.546, 9.056, 5.602], [4.454, 8.332, 17.529], [4.771, 2.083, 7.498], [7.656, 3.997, 5.907], [2.25, 6.093, 10.082], [1.164, 9.407, 5.764], [3.706, 4.853, 8.098], [9.131, 0.048, 6.005], [4.967, 4.834, 9.135], [3.899, 6.18, 7.162], [8.018, 3.362, 10.323], [9.299, 10.493, 7.634], [9.085, 2.922, 11.46], [4.792, 7.484, 16.192], [6.313, 3.574, 14.737], [9.624, 7.906, 7.721], [0.214, 8.098, 10.78], [0.346, 10.113, 14.663], [7.697, 0.61, 13.045], [4.26, 10.129, 10.826], [0.422, 7.996, 5.356], [4.372, 4.726, 15.983], [3.739, 6.556, 10.501], [5.24, 6.239, 9.91], [3.931, 3.467, 7.266], [6.352, 2.299, 7.366], [4.395, 0.877, 6.455], [0.125, 0.099, 5.298], [2.744, 9.601, 5.505], [6.578, 0.346, 11.906], [1.19, 1.641, 11.23], [9.46, 7.758, 6.085], [6.239, 6.023, 11.146], [7.792, 2.586, 6.712], [8.871, 6.288, 5.865], [8.792, 9.911, 12.948], [8.463, 1.986, 12.579], [5.813, 8.327, 11.988], [8.246, 1.367, 5.722], [5.328, 9.842, 12.012], [8.867, 2.793, 7.923], [10.329, 2.265, 10.615], [2.251, 5.004, 8.797], [7.91, 5.144, 8.247], [10.387, 9.915, 13.112], [3.472, 9.816, 8.278], [10.25, 9.324, 9.812], [2.017, 2.532, 18.959], [4.118, 7.277, 18.812], [1.513, 9.484, 24.699], [3.243, 0.872, 19.059], [8.549, 0.653, 18.99], [8.708, 4.571, 15.614], [5.745, 5.827, 21.0], [6.756, 5.986, 24.702], [3.217, 9.406, 20.849], [0.49, 6.016, 20.631], [1.828, 7.734, 22.882], [9.571, 9.489, 24.65], [9.568, 5.994, 24.657], [7.118, 2.431, 16.991], [8.49, 2.475, 21.001], [5.608, 0.737, 24.271], [4.358, 4.244, 22.689], [8.2, 5.99, 23.18], [6.104, 1.089, 19.6], [4.88, 7.642, 20.669], [4.358, 0.737, 22.684], [7.084, 4.239, 22.886], [2.003, 9.687, 19.104], [7.083, 0.738, 22.886], [3.238, 6.019, 20.997], [4.314, 5.996, 24.647], [6.661, 7.617, 19.645], [0.694, 4.193, 18.744], [5.612, 4.238, 24.274], [4.415, 4.309, 20.626], [7.082, 7.738, 22.889], [7.134, 5.651, 19.492], [1.831, 0.737, 22.882], [9.61, 0.738, 22.696], [9.57, 2.488, 24.651], [6.757, 9.488, 24.702], [1.829, 4.24, 22.876], [2.946, 9.486, 23.166], [4.315, 9.489, 24.639], [7.476, 2.436, 18.978], [9.763, 0.752, 20.595], [0.366, 0.736, 24.277], [9.609, 4.24, 22.697], [5.608, 7.737, 24.275], [0.927, 7.932, 18.996], [0.366, 4.237, 24.278], [9.803, 2.264, 16.571], [0.363, 7.735, 24.28], [8.475, 9.476, 21.064], [1.512, 5.983, 24.7], [5.73, 9.503, 20.923], [1.513, 2.49, 24.693], [3.644, 2.832, 14.007], [3.473, 2.484, 21.049], [0.936, 1.092, 16.135], [2.949, 5.988, 23.169], [8.198, 9.488, 23.178], [4.315, 2.489, 24.638], [9.944, 4.243, 20.501], [6.757, 2.488, 24.698], [2.978, 9.016, 17.494], [0.508, 9.667, 20.671], [8.2, 2.488, 23.177], [7.084, 9.6, 19.372], [2.947, 2.489, 23.164], [0.566, 2.353, 20.459], [1.906, 5.896, 16.69], [9.611, 7.735, 22.696], [8.557, 6.012, 20.963], [9.953, 7.845, 20.548], [4.472, 0.615, 20.613], [4.358, 7.736, 22.686], [1.954, 2.69, 16.948], [0.962, 2.407, 14.525], [2.007, 6.044, 18.92], [3.207, 6.379, 14.918], [9.682, 8.016, 17.057], [1.798, 4.749, 14.162], [0.859, 0.573, 18.182], [6.734, 5.715, 17.527], [8.115, 7.876, 16.087], [8.094, 2.627, 15.356], [9.908, 6.212, 17.461], [0.503, 8.628, 12.296], [3.279, 4.131, 18.986], [8.588, 4.188, 19.036], [6.065, 3.803, 19.583], [5.624, 9.357, 17.973], [7.164, 0.832, 14.536], [2.818, 10.148, 13.873], [2.877, 0.482, 15.537], [0.312, 4.365, 16.322], [8.874, 8.355, 18.79], [6.79, 6.092, 15.573], [9.646, 4.312, 12.138], [4.711, 2.942, 15.602]]}, "structure_after_r2SCAN": {"cell_angstrom": [10.5, 10.5, 30.0], "elements": "O O O O Si Si O Si Si Si Si O O Si O O O O Si O O O Si O O O Si Si O Si Si Si Si O O O O Si O O O Si O Si O O O O Si O O O O O O Si Si O Si O O O O O Si O O O O Si O O Hf O O O O O O O O O O O O O O Hf O Hf O Hf O O Hf O O O O O Hf Hf O Hf O O O O O Hf O Hf Hf Hf O Hf O Hf O Hf O O O O O O Hf Hf Hf O Hf O O O Hf Hf Hf O O O O Hf Hf O O O Ce Ce Te O O O O Te O O O O O O O Te O Ce O Ce O Te", "tags": "111001101011111101001001001001000101011101111011100000110100111010100101112111121122211222112212121121212222222112221212121211122212112121121112111111111111111111111111", "positions_angstrom": [[2.485, 2.576, 12.185], [1.486, 5.341, 11.286], [2.903, 7.815, 14.302], [1.158, 9.436, 7.375], [10.282, 9.322, 8.182], [6.599, 6.743, 12.285], [0.777, 0.659, 12.532], [3.871, 9.848, 6.69], [2.912, 2.894, 13.731], [7.702, 5.45, 6.641], [3.692, 0.278, 9.57], [7.847, 6.496, 13.256], [1.614, 7.534, 10.014], [10.376, 5.343, 11.053], [5.001, 9.472, 13.255], [5.253, 6.384, 13.11], [6.388, 6.367, 6.442], [2.3, 0.735, 10.3], [8.786, 3.986, 9.034], [4.925, 8.612, 6.52], [10.111, 4.733, 9.559], [4.45, 1.598, 9.011], [5.206, 7.167, 7.203], [9.811, 6.86, 11.029], [5.641, 7.363, 8.768], [8.546, 9.056, 5.602], [5.89, 7.965, 17.317], [4.771, 2.083, 7.498], [7.656, 3.997, 5.907], [2.343, 6.073, 10.12], [1.164, 9.407, 5.764], [3.706, 4.853, 8.098], [9.131, 0.048, 6.005], [5.008, 4.79, 9.071], [3.899, 6.18, 7.162], [8.173, 3.244, 10.334], [9.299, 10.493, 7.634], [9.288, 2.912, 11.459], [6.112, 7.136, 15.941], [7.559, 3.407, 14.671], [9.624, 7.906, 7.721], [0.308, 8.128, 10.81], [0.731, 9.943, 14.787], [7.8, 0.663, 13.021], [4.576, 9.974, 10.672], [0.422, 7.996, 5.356], [5.494, 4.437, 15.437], [3.864, 6.455, 10.528], [5.346, 6.164, 9.859], [3.931, 3.467, 7.266], [6.352, 2.299, 7.366], [4.395, 0.877, 6.455], [0.125, 0.099, 5.298], [2.744, 9.601, 5.505], [6.815, 0.276, 11.818], [1.459, 1.578, 11.41], [9.46, 7.758, 6.085], [6.514, 5.85, 10.91], [7.792, 2.586, 6.712], [8.871, 6.288, 5.865], [8.952, 10.052, 13.305], [8.641, 1.97, 12.557], [6.491, 8.227, 11.585], [8.246, 1.367, 5.722], [5.699, 9.609, 11.774], [8.867, 2.793, 7.923], [10.653, 2.309, 10.778], [2.251, 5.004, 8.797], [7.91, 5.144, 8.247], [10.568, 9.927, 13.298], [3.472, 9.816, 8.278], [10.317, 9.315, 9.812], [3.552, 2.099, 18.848], [5.616, 6.897, 18.599], [3.129, 9.011, 24.463], [4.705, 0.41, 18.857], [10.051, 0.187, 18.764], [9.943, 4.114, 15.421], [7.357, 5.38, 20.701], [8.371, 5.512, 24.465], [4.78, 8.928, 20.614], [2.075, 5.592, 20.516], [3.443, 7.26, 22.646], [11.186, 9.016, 24.413], [11.183, 5.52, 24.42], [8.153, 2.121, 16.87], [10.088, 1.999, 20.758], [7.224, 0.263, 24.034], [5.974, 3.77, 22.453], [9.816, 5.516, 22.943], [7.65, 0.653, 19.383], [6.487, 7.183, 20.426], [5.973, 0.263, 22.448], [8.699, 3.765, 22.65], [3.487, 9.217, 18.959], [8.698, 0.264, 22.649], [4.863, 5.542, 20.782], [5.929, 5.523, 24.411], [8.25, 7.176, 19.358], [2.252, 3.811, 18.686], [7.228, 3.764, 24.037], [6.056, 3.825, 20.385], [8.698, 7.265, 22.652], [8.717, 5.199, 19.144], [3.447, 0.263, 22.646], [11.226, 0.264, 22.459], [11.185, 2.014, 24.414], [8.372, 9.015, 24.465], [3.444, 3.767, 22.64], [4.561, 9.012, 22.929], [5.93, 9.015, 24.402], [9.061, 1.967, 18.68], [11.357, 0.276, 20.31], [1.981, 0.262, 24.04], [11.225, 3.767, 22.46], [7.223, 7.264, 24.038], [2.426, 7.457, 18.789], [1.982, 3.763, 24.041], [10.737, 1.914, 16.774], [1.979, 7.261, 24.044], [10.036, 9.018, 20.821], [3.128, 5.509, 24.464], [7.293, 9.043, 20.701], [3.128, 2.016, 24.457], [4.504, 2.418, 13.838], [5.074, 2.017, 20.815], [1.832, 0.681, 16.222], [4.564, 5.514, 22.932], [9.814, 9.014, 22.942], [5.931, 2.015, 24.402], [11.476, 3.808, 20.331], [8.372, 2.014, 24.461], [4.412, 8.624, 17.281], [2.068, 9.156, 20.553], [9.816, 2.014, 22.94], [8.614, 9.171, 19.14], [4.563, 2.016, 22.927], [2.15, 1.92, 20.334], [2.995, 5.549, 16.708], [11.226, 7.261, 22.459], [10.124, 5.546, 20.705], [11.473, 7.386, 20.31], [6.027, 0.15, 20.364], [5.973, 7.263, 22.45], [3.066, 2.183, 16.906], [1.863, 2.096, 14.694], [3.594, 5.613, 18.859], [4.187, 6.09, 14.884], [11.048, 7.457, 16.803], [2.722, 4.407, 14.282], [2.156, 0.097, 18.253], [7.956, 5.262, 17.296], [9.474, 7.398, 15.841], [9.2, 2.349, 15.321], [10.913, 5.738, 17.52], [0.532, 8.677, 12.332], [4.851, 3.671, 18.772], [10.172, 3.702, 18.787], [7.708, 3.337, 19.406], [7.095, 8.947, 17.752], [6.987, 0.98, 14.362], [3.15, 9.531, 13.68], [3.448, -0.156, 15.32], [1.496, 3.948, 16.465], [10.432, 8.097, 18.5], [7.918, 5.774, 15.34], [9.709, 4.341, 12.137], [5.87, 2.539, 15.25]]}, "run_times": ["melt and quench of 2 cells with the learned potential PET-MAD, 64 runs (168 atoms): 3,313 to 7,117 s each on 4 vCPUs (AMD EPYC).", "r²SCAN relaxation, 127 runs (168 atoms): 425 to 18,325 s each on 16 vCPUs (AMD EPYC, Intel Xeon).", "HSE06 single point, 4 runs (168 atoms): 764 to 3,109 s each on 16 vCPUs (AMD EPYC, Intel Xeon)."]}